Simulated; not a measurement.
{"formula": "LaZn3P3", "space_group": "Pnma", "property": "relaxed structure and formation energy", "method": {"name": "r²SCAN", "program": "dft", "known_error": "On compounds other than oxides and halides in our tests, it missed measured formation enthalpies by 0.06 eV per atom and volumes by 1.6% on average. Its competing phases and elements may have used any of our builds. Put on one zero, their energies agreed within 0.13 meV per atom in nine of ten, but about one magnetic run in fifty ended in another state."}, "notes": ["A learned potential took the relaxation's first steps, and DFT finished it. No distortion of lower symmetry was looked for, except any that an order of spins or orbitals brings, so the crystal may be unstable against one.", "The hull is built from a list of measured and predicted phases of these elements, in the same method. Most of those were relaxed by a learned potential and then loosely by DFT, which in a few left the potential's cell as it was.", "A label such as Zn1 counts that element's sites, in the structure's order.", "The formation energy is relative to double hcp La, hcp Zn and black P (measured enthalpies usually start from red P or else from white P, which lies higher)."], "caution": "Some of these results are doubtful; see the notes after them.", "structure": {"cell": {"a": 12.206, "b": 3.972, "c": 11.276}, "sites": [["La", "4c", 0.1597, 0.25, 0.0624], ["Zn", "4c", 0.052, 0.25, 0.7647], ["Zn", "4c", 0.2193, 0.25, 0.3487], ["Zn", "4c", 0.4319, 0.25, 0.965], ["P", "4c", 0.1361, 0.25, 0.5652], ["P", "4c", 0.3557, 0.25, 0.7658], ["P", "4c", 0.4111, 0.25, 0.3796]], "relaxed_in": "r²SCAN", "before_relaxation": {"source": "a guess, made by putting other elements into another crystal's structure, and relaxing or resizing it with learned potentials", "space_group": "Pnma", "cell": {"a": 12.249, "b": 3.984, "c": 11.219}, "sites": [["La", "4c", 0.1612, 0.25, 0.0594], ["Zn", "4c", 0.0501, 0.25, 0.7635], ["Zn", "4c", 0.221, 0.25, 0.3466], ["Zn", "4c", 0.432, 0.25, 0.963], ["P", "4c", 0.1356, 0.25, 0.5635], ["P", "4c", 0.3541, 0.25, 0.7646], ["P", "4c", 0.413, 0.25, 0.3783]]}}, "values": {"formation_energy_eV_per_atom": -0.76, "energy_above_hull_meV_per_atom": 0, "cohesive_energy_eV_per_atom": 3.4, "band_gap_eV": 0.38, "gap_is_direct": false, "least_direct_gap_eV": 0.52, "density_g_per_cm3": 5.2, "volume_Å3_per_atom": 19.52, "magnetic_order": "none", "dimensions_of_bonding": 3, "is_polar": false, "nearest_neighbours_Å": {"Zn–P": 2.37, "La–P": 2.99}, "neighbours": {"La": "7 P at 2.99 to 3.19 Å, 7 Zn at 3.31 to 3.80 Å and 2 La at 3.97 Å", "Zn1": "4 P (2 at 2.41, 1 at 2.42 and 1 at 2.47 Å) and 1 Zn at 2.98 Å [ZnP₄ tetrahedron, angles 105 to 114°]", "Zn2": "4 P (1 at 2.37, 2 at 2.38 and 1 at 2.64 Å), 2 Zn at 3.01 Å and 3 La (1 at 3.31 and 2 at 3.45 Å) [ZnP₄ tetrahedron, uneven bonds, angles 102 to 116°]", "Zn3": "4 P (3 at 2.43 and 1 at 2.52 Å), 5 Zn (2 at 2.71, 1 at 2.98 and 2 at 3.01 Å) and 1 La at 3.50 Å [ZnP₄ tetrahedron, angles 105 to 114°]", "P1": "5 Zn at 2.43 to 2.64 Å and 2 La at 3.19 Å", "P2": "4 Zn (2 at 2.38, 1 at 2.42 and 1 at 2.43 Å) and 2 La at 3.04 Å", "P3": "3 Zn (1 at 2.37 and 2 at 2.41 Å) and 3 La (2 at 2.99 and 1 at 3.10 Å)"}, "lowest_mixture_of_other_formulas": [{"formula": "Zn3P2", "space_group": "P4_2/nmc", "share_of_atoms": 0.714, "formation_energy_eV_per_atom": -0.277, "structure_is_from": "the Materials Project"}, {"formula": "LaP", "space_group": "Fm-3m", "share_of_atoms": 0.286, "formation_energy_eV_per_atom": -1.823, "structure_is_from": "the Materials Project"}], "energy_above_that_mixture_meV_per_atom": -42}, "measured": ["Measured on LaZn3P3 (hexagonal ScAl3C3-type, P63/mmc): band gap 0.4 eV (powder, UV-Vis diffuse reflectance)."], "notes_on_the_results": {"notes": ["With a gap as narrow as this crystal's, r²SCAN can put the wrong valley lowest, as it does in Ge.", "Through its 7 P, La shares faces with 2 La, edges with 2 La and 7 Zn, and corners with 13 Zn. Through its 4 P, Zn1 shares edges with 3 La and 1 Zn, and corners with 4 La and 9 Zn (Zn–P–Zn 96 to 178°). Through its 4 P, Zn2 shares edges with 3 La and 2 Zn, and corners with 3 La and 8 Zn (Zn–P–Zn 96 to 178°). Through its 4 P, Zn3 shares edges with 1 La and 5 Zn, and corners with 6 La and 5 Zn (Zn–P–Zn 105 to 110°).", "Another structure of this formula, one from the Materials Project in space group P6_3/mmc, lies 7 meV per atom above the crystal.", "The relaxed crystal is itself among the listed phases, one built by analogy with a form of LaZn₃As₃.", "No moments survive from a start with parallel spins.", "The band gap is indirect, from Γ to a point near k = (0.46, 0, 0). At their nearest, the two edges' k-points lie 0.24 Å⁻¹ apart. The least direct gap lies at a point near k = (0.37, 0, 0). Here k is in the reciprocal axes of the conventional cell.", "In r²SCAN, a gap as narrow as this crystal's is often half the real one, or less."]}, "run_times": {"relaxation_and_ground_state": ["The learned potential PET-MAD, first guess at the structure, which DFT may not use (28 atoms): 22 s on 4 vCPUs (AMD EPYC).", "r²SCAN single point, 3 runs (28 atoms): from 18 s (24 k-points, light settings) to 36 s (20 k-points, spin-polarised) on 4 vCPUs (AMD EPYC), summing to 82 s.", "r²SCAN single point, 2 runs (28 atoms): 13 s (84 k-points) and 14 s (96 k-points) on 16 vCPUs (AMD EPYC).", "r²SCAN relaxation (28 atoms, 40 k-points, 6 steps): 19 s on 16 vCPUs (AMD EPYC).", "r²SCAN single point with band energies, 3 runs (28 atoms, 40 k-points): from 7 s (bands at 8 k-points) to 16 s (bands at 65 k-points) on 16 vCPUs (AMD EPYC), summing to 34 s.", "Together these used 28 vCPU-minutes."]}}